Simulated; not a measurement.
{"formula": "Sc2Co3Pd", "space_group": "P6_3/mmc", "property": "magnetocrystalline anisotropy and orbital moments", "method": {"name": "r²SCAN with spin–orbit coupling, in the projected form, by second variation, summed by tetrahedra, without the spins' canting", "program": "dft", "known_error": "On 20 ferromagnetic metals in our tests, given their measured structures and orders, it had the measured easy direction for 16 and the anisotropy constant within a factor of two for 10, but another order can reverse its sign. r²SCAN has no unique form for spins that can tilt. On 60 random magnets with small cells, in the DFT code but with smearing, older PAW data and coarser k-meshes, the spin–orbit part in its multicollinear form, which we trust less, differed from the projected form's by a median of 21%, and had the other sign for 6."}, "notes": ["The anisotropy field is 2K/M, the magnetic hardness is √(K/μ₀M²), and the bound on the energy product is for a coercivity as large as that field.", "The anisotropy is for 0 K, and includes the dipolar energy. We haven't tested the orbital moments against measurements.", "The remaining notes are on the crystal's structure and ground state.", "r²SCAN puts the magnetic metals Cr, Fe and Co too low in energy beside many of their compounds, so one that has been made can seem unstable, most of all where that element is among its competing phases.", "r²SCAN can give a metal moments that are too large, or that the real one lacks, and can choose the wrong order."], "values": {"anisotropy_constant_MJ_per_m3": 0.18, "anisotropy_energy_meV_per_magnetic_atom": 0.033, "easy_axis": "c", "direction_is_clear_of_the_k_point_error": true, "anisotropy_field_T": 1.0, "magnetic_hardness_parameter": 1.07, "bound_on_the_energy_product_kJ_per_m3": 39, "spin_magnetisation_T": 0.44, "orbital_moments_μB": {"spins along c": {"Sc": -0.012, "Co": 0.067, "Pd": 0.005}, "spins along a": {"Sc": -0.012, "Co": 0.065, "Pd": 0.003}}}, "structure": {"cell": {"a": 4.812, "c": 8.795}, "sites": [["Sc", "4f", "1/3", "2/3", 0.0782], ["Co", "6h", 0.8301, 0.6602, 0.25], ["Pd", "2a", 0, 0, 0]], "relaxed_in": "r²SCAN", "starting_structure": "a calculated one from the Alexandria database"}, "ground_state": {"method": "r²SCAN", "program": "dft", "energy_above_hull_meV_per_atom": 32, "magnetic_order": "ferromagnetic"}, "notes_on_the_results": {"notes": ["Spin–orbit coupling is added to the collinear state by second variation. In r²SCAN the spin moments within atomic spheres are Sc −0.37, Co 1.67, Pd 0.03 μB. The magnetic atoms are taken to be those of Co.", "The easy axis is c. Spins at right angles to it, along a, cost 0.0329 meV per magnetic atom more, so K = 0.179 MJ/m³, to within about 0.029 from the k-points and how they are summed.", "In meV per magnetic atom, the energy along a less that along c is made of +0.069 from spin–orbit coupling in second variation with smearing, −0.011 from removing the smearing and −0.025 from the dipolar fields between the atoms (without a sample's shape). Half the change in each element's spin–orbit energy is Sc −0.005, Co +0.078, Pd −0.007. That splits what two elements cause together equally between them, and would add up to the first part if second order were exact.", "Orbital moments are means over a site's atoms, projected on orthogonalised (Löwdin) atomic orbitals, in second variation, and positive where parallel to the atom's spin.", "The dipolar part is summed over the spin density of the run without spin–orbit coupling. It leaves out each atom's field on itself, taking an atom to be all the points that lie nearest to it. With touching spheres as the atoms, it would be −0.023 meV per magnetic atom, in place of −0.025.", "In its projected form, r²SCAN sees the spin density only along the direction that is being tested, so a tilt of the spins away from that direction has no exchange field. Symmetry lets the spins cant when they lie along some of these directions. The projected form leaves out the energy of that canting, which can exceed the whole anisotropy, and reverse its sign.", "The finest k-mesh has 2,560 points. The directions' energies are summed on it by tetrahedra, which have no smearing but converge more slowly with the k-mesh. The density, the spin and orbital moments and the elements' shares have a Gaussian smearing of 0.1 eV. The PAW data and the cutoff, of 561 eV, are the defaults of the DFT code."]}, "run_times": {"this_property": ["r²SCAN single point (12 atoms, 320 k-points, spin-polarised): 19 s on 4 vCPUs (Intel Xeon).", "NumPy and SciPy, dipolar sum over the spin density: 4 s on 4 vCPUs (Intel Xeon).", "r²SCAN single point with force-theorem magnetic anisotropy, continued from the converged state (12 atoms, 320 k-points, 2,560-point k-mesh for the non-self-consistent bands, spin-polarised): 2.7 min on 4 vCPUs (Intel Xeon).", "Together these used 12 vCPU-minutes."]}}